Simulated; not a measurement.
{"formula": "SrAgIn2", "space_group": "R3m", "property": "Bader charges", "method": {"name": "r²SCAN, with Bader's analysis of the density", "program": "our DFT code", "known_error": "In our tests on over 100 crystals, our DFT code's and VASP's mean charges of an element differed by 0.01 e in the median, and by about 0.3 e at most, in perchlorates, where our DFT code's match a calculation with all the electrons."}, "notes": ["Sites are numbered by element in the order of the structure's list, and are given only where an element's atoms differ by 0.05 e or more.", "A Bader charge is not an oxidation state: in a salt it's usually smaller, and in an alloy it also counts how the atoms share the space.", "Our own script averages the atoms' charges, and gives any maximum of the density on a bond between two like atoms of a non-metal or metalloid to those atoms.", "Electrons between the atoms, as in an electride, count as an atom's unless the density has a maximum there."], "caution": "The crystal's structure or ground state is in some doubt; see the notes after the results.", "values": {"mean_charges_e": {"Sr": 1.38, "Ag": -0.71, "In": -0.34}, "charges_of_unlike_sites_e": {"In1": -0.26, "In2": -0.41}, "mean_basin_volumes_Å3": {"Sr": 22.7, "Ag": 27.2, "In": 32.6}}, "structure": {"cell": {"a": 4.754, "c": 17.628}, "sites": [["Sr", "3a", 0, 0, 0], ["Ag", "3a", 0, 0, 0.19], ["In", "3a", 0, 0, 0.5432], ["In", "3a", 0, 0, 0.7891]], "relaxed_in": "r²SCAN", "starting_structure": "a calculated one from the Alexandria database"}, "ground_state": {"method": "r²SCAN", "program": "our DFT code", "energy_above_hull_meV_per_atom": 93, "magnetic_order": "none"}, "notes_on_the_results": {"notes": ["The remaining notes are on the crystal's structure and ground state.", "Another structure of this formula, one from OQMD in space group Cmcm, lies 70 meV per atom below the crystal."]}, "run_times": {"this_property": ["Our DFT code, r²SCAN single point with Bader charges (4 atoms, 1,936 k-points): 45 s on 4 vCPUs (Intel Xeon)."]}}